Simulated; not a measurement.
{"formula": "Ca4CrN4", "space_group": "P-1", "property": "magnetic ordering temperature, exchange couplings and magnons", "method": {"name": "r²SCAN fit to collinear orders' energies, with a classical Monte Carlo", "program": "The DFT code and UppASD 6.0.2", "known_error": "On insulators in our tests, it came within a quarter of the measured ordering temperature for 8 of 17, and was mostly too high."}, "notes": ["The couplings are from the energies of collinear orders, with the relaxed crystal held. 24 runs were made, in cells of up to 36 atoms. The k-meshes have 36 to 75 points.", "The magnons are from linear spin-wave theory without anisotropy.", "The Curie–Weiss temperature is much rougher than an ordering temperature, and can have the wrong sign where couplings compete.", "A coupling's neighbours are the number of such pairs that an atom of its first site has, on average.", "With the same couplings, quantum spins S would have mean-field and Curie–Weiss temperatures (S + 1)/S times as large as these classical ones.", "For Cr, Mn, Fe and Ni, r²SCAN's couplings are about 1.2 to 2.2 times too strong (judging by Alaei et al., arXiv:2504.15764). Classical spins order too low, which partly hides that in the temperature.", "The remaining notes are on the crystal's structure and ground state.", "r²SCAN can choose the wrong magnetic order, or give one to a crystal that really has none."], "caution": "The crystal's structure or ground state is in some doubt; see the notes after the results.", "structure": {"cell": {"a": 5.882, "b": 5.997, "c": 8.735, "alpha": 71.63, "beta": 79.55, "gamma": 68.26}, "sites": [["Ca", "2i", 0.2174, 0.4334, 0.3319], ["Ca", "2i", 0.2282, 0.9568, 0.1125], ["Ca", "2i", 0.2685, 0.7807, 0.5229], ["Ca", "2i", 0.2708, 0.5116, 0.9304], ["Cr", "2i", 0.282, 0.1516, 0.7461], ["N", "2i", 0.0293, 0.2936, 0.8896], ["N", "2i", 0.0999, 0.1719, 0.5854], ["N", "2i", 0.4796, 0.8369, 0.853], ["N", "2i", 0.4713, 0.3643, 0.6952]], "relaxed_in": "r²SCAN", "starting_structure": "a calculated one from the Materials Project"}, "values": {"neel_temperature_K": 47, "mean_field_temperature_K": 81, "curie_weiss_temperature_K": -45, "model_keeps_the_order": true, "magnon_bandwidth_meV": 27, "fastest_magnon_speed_km_per_s": 8.8, "slowest_magnon_speed_km_per_s": 6.1, "mean_spins_with_what_they_induce_μB": {"Cr": 2.0}, "chief_couplings": [{"pair": "Cr–Cr", "distance_Å": 5.02, "neighbours": 1, "spins": "opposed", "J_meV": -10.4}, {"pair": "Cr–Cr", "distance_Å": 5.08, "neighbours": 1, "spins": "parallel", "J_meV": 1.2}, {"pair": "Cr–Cr", "distance_Å": 5.3, "neighbours": 1, "spins": "opposed", "J_meV": -1.8}, {"pair": "Cr–Cr", "distance_Å": 5.53, "neighbours": 1, "spins": "parallel", "J_meV": 0.7}, {"pair": "Cr–Cr", "distance_Å": 5.88, "neighbours": 2, "spins": "parallel", "J_meV": 0.9}, {"pair": "Cr–Cr", "distance_Å": 6.0, "neighbours": 2, "spins": "parallel", "J_meV": 1.5}, {"pair": "Cr–Cr", "distance_Å": 6.65, "neighbours": 1, "spins": "opposed", "J_meV": -3.4}, {"pair": "Cr–Cr", "distance_Å": 6.67, "neighbours": 2, "spins": "parallel", "J_meV": -1.0}, {"pair": "Cr–Cr", "distance_Å": 6.88, "neighbours": 1, "spins": "parallel", "J_meV": 0.21}, {"pair": "Cr–Cr", "distance_Å": 7.4, "neighbours": 1, "spins": "opposed", "J_meV": -0.8}]}, "ground_state": {"method": "r²SCAN", "program": "dft", "energy_above_hull_meV_per_atom": 45, "magnetic_order": "antiferromagnetic"}, "notes_on_the_results": {"notes": ["They are fitted to E = −Σ J e·e over pairs of unit vectors, so a positive J favours parallel spins. There are 13 couplings, out to 8.9 Å, which take in those of longer bonds. Of the couplings, 3 are too small to tell from none, and taken as none. The fit has no separate term for 2 bonds within that reach, the shortest at 8.21 Å, so their couplings are either missing or taken in by others. The fit misses the energies by 0.16 meV per spin, where those energies span 20 meV per spin.", "All of one atom's couplings add up to: Cr +21.0 meV. In such a sum each counts as positive where it favours this order. In the model, parallel spins lie 16 meV per spin above this order, with the structure held.", "In the model this order is stable against every small turn, so no spiral, canting or other order lies lower.", "The remaining notes are on the crystal's structure and ground state.", "Without a U, the gap in r²SCAN of a compound with moments on an open d shell can be several times too narrow."]}, "run_times": {"this_property": ["r²SCAN single point, 24 runs (spin-polarised): from 13 s (36 atoms, 36 k-points) to 43 s (36 atoms, 40 k-points) on 16 vCPUs, summing to 9.4 min.", "UppASD, classical Heisenberg Monte Carlo temperature scan with the model's ground state and spin waves (4 spins and 26 couplings per cell, supercells of some thousands of spins): 24 s on 16 vCPUs (AMD EPYC).", "Together these used 2.6 vCPU-hours."]}}